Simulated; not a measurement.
{"formula": "NaRa2AmO6", "space_group": "Fm-3m", "property": "refractive index and optical absorption", "method": {"name": "r²SCAN by independent particles, moved to HSE06's gap, without excitons, local fields, phonons or spin–orbit coupling", "program": "dft", "known_error": "In our tests on 54 crystals with direct gaps over 1.2 eV, it missed the refractive index measured below the gap by 3% on average, while Abbe numbers were about a quarter too high, and absorption near the edge was often only half the measured."}, "notes": ["The onsets share the error of HSE06's gap. In our three tests on gaps that end in an empty f level, HSE06 without spin–orbit coupling lay 0 to 1.1 eV above the measured optical gap.", "Coordinates of k are in the reciprocal axes of the conventional cell.", "The remaining notes are on the crystal's structure and ground state.", "Nearly all the compounds of Am and Ra from which the hull is built are copies of like elements' compounds, so a missing competing phase is likelier than usual.", "In our tests against measurement, r²SCAN bound trivalent americium too weakly, by about 0.8 eV for each Am atom, and tetravalent by 0.4. So it can make americium divalent where it really isn't.", "The gap in r²SCAN is typically 20 to 30% too narrow, by our tests."], "caution": "Some of these results are doubtful; see the notes after them.", "structure": {"cell": {"a": 8.618}, "sites": [["Na", "4a", 0, 0, 0], ["Ra", "8c", 0.25, 0.25, 0.25], ["Am", "4b", 0.5, 0.5, 0.5], ["O", "24e", 0.2702, 0, 0]], "relaxed_in": "r²SCAN", "starting_structure": "a guess, made by putting other elements into another crystal's structure, with its cell estimated from like compounds, by learned potentials and a fit to DFT's volumes"}, "values": {"refractive_index_at_long_wavelengths": 2.01, "electronic_permittivity": 4.06, "refractive_index_at_589_nm": 2.06, "abbe_number": 28, "onset_of_direct_absorption_at_1_per_μm_eV": 4.44, "onset_above_band_gap_eV": 0.72, "onset_of_direct_absorption_at_10_per_μm_eV": 4.5, "direct_absorption_at_589_nm_per_μm": 0, "efficiency_of_an_ideal_solar_cell_0.5_μm_thick_by_direct_absorption_percent": 0.0}, "ground_state": {"method": "r²SCAN", "program": "dft", "energy_above_hull_meV_per_atom": 7, "magnetic_order": "none"}, "notes_on_the_results": {"notes": ["Every transition is moved up by 2.09 eV, which makes the least direct gap 3.71 eV, as in HSE06. That is also its band gap.", "The transition across r²SCAN's least direct gap, at a point near k = (0.54, 0.54, 0), is forbidden or nearly so: its Kane energy 2|p|²/m is under 0.01 eV. No transition at that point up to 3.0 eV higher has a mean Kane energy of 1 eV.", "Direct absorption that is under 1 per μm, but can still matter in a thick piece, begins at the least direct gap of 3.71 eV.", "Up to 11 eV, the mean ε₂, smoothed by 0.1 eV, has 5 peaks, of which the lowest in energy and the most prominent are 4.5 at 5.0 eV, 2.5 at 6.3 eV, 6.8 at 7.2 eV and 7.3 at 8.5 eV.", "The shift exceeds the gap that it corrects, so the strength of the absorption near the edge is uncertain. If p, d or f levels of Am form a band edge, spin–orbit coupling mixes them, which can brighten a weak or forbidden transition, though not one that parity forbids. r²SCAN misplaces the f levels of Am, so the transitions from or to them are unreliable.", "Spin–orbit coupling, which is left out, narrows the least direct gap by 0.38 eV, and may move the onsets by as much.", "The remaining notes are on the crystal's structure and ground state.", "The crystal lies 7 meV per atom above another structure of this formula, one built by analogy with a form of NaBa₂UO₆, in space group Fm-3m too but with its atoms arranged differently."]}, "run_times": {"this_property": ["HSE06 single point with band energies (10 atoms, 4×4×4 k-mesh, bands at 2 k-points): 2.7 min on 16 vCPUs (Intel Xeon).", "r²SCAN single point with independent-particle optics, 2 runs (10 atoms, 5×5×5 k-mesh): 18 s (1 k-point for the optics, 38 empty bands) and 1.8 min (56 empty bands, k·p interpolation between the k-points) on 4 vCPUs (Intel Xeon).", "Together these used 52 vCPU-minutes."]}}